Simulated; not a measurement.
{"formula": "Ba5V3O12F", "space_group": "P6_3/m", "property": "Bader charges", "method": {"name": "r²SCAN, with Bader's analysis of the density", "program": "our DFT code", "known_error": "In our tests on over 100 crystals, our DFT code's and VASP's mean charges of an element differed by 0.01 e in the median, and by about 0.3 e at most, in perchlorates, where our DFT code's match a calculation with all the electrons."}, "notes": ["A Bader charge is not an oxidation state: in a salt it's usually smaller, and in an alloy it also counts how the atoms share the space.", "Our own script averages the atoms' charges, and gives any maximum of the density on a bond between two like atoms of a non-metal or metalloid to those atoms.", "The remaining notes are on the crystal's structure and ground state.", "In our tests on thirteen oxides of pentavalent V, the gap in r²SCAN was from 13% narrower than the measured one to 30% wider, and more often wider."], "structure": {"cell": {"a": 10.448, "c": 7.871}, "sites": [["Ba", "4f", "1/3", "2/3", 0.0006], ["Ba", "6h", 0.0151, 0.2552, 0.25], ["V", "6h", 0.4015, 0.3677, 0.25], ["O", "6h", 0.1549, 0.6739, 0.25], ["O", "6h", 0.5339, 0.1249, 0.25], ["O", "12i", 0.0918, 0.3466, 0.5765], ["F", "2a", 0, 0, 0.25]], "relaxed_in": "r²SCAN", "starting_structure": "a calculated one from the Materials Cloud three-dimensional crystals database, as copied in the data set Massive Atomic Diversity"}, "values": {"mean_charges_e": {"Ba": 1.65, "V": 2.22, "O": -1.17, "F": -0.86}, "mean_basin_volumes_Å3": {"Ba": 24.6, "V": 7.6, "O": 17.1, "F": 19.6}}, "ground_state": {"method": "r²SCAN", "program": "our DFT code", "energy_above_hull_meV_per_atom": 0, "magnetic_order": "none"}, "run_times": {"this_property": ["Our DFT code, r²SCAN single point with Bader charges (42 atoms, 80 k-points): 20 s on 16 vCPUs (AMD EPYC)."]}}